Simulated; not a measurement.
{"formula": "La2MgNi3As4", "space_group": "P-4m2", "property": "optical response and colour of a metal", "method": {"name": "r²SCAN", "program": "dft", "known_error": "In our tests on 21 metals, its reflectance near 633 nm missed the measured one by 4 percentage points in the median, but by 19 to 28 in copper, TiN and AuAl₂, and in an earlier test by 38 in VN."}, "notes": ["The spectrum is that of independent particles, without local fields or spin–orbit coupling. The free electrons' damping isn't calculated, but taken as 0.1 eV. The transitions between bands are smeared by 0.1 eV, and their lifetimes, which would smooth peaks and dips, are left out.", "A reflectance is a flat surface's at normal incidence, and the colour is that of its mirror reflection in daylight. They and ε are means over polarisations. The film is free-standing and has that mean ε, and the sunlight is AM1.5G. The sphere is far smaller than the wavelength, and a value for a range is a mean over photon energy.", "r²SCAN misplaces the f levels of La, so the transitions from or to them are unreliable.", "The lowest plasmon is taken as the first energy at which ε₁ rises through zero with an ε₂ under 2, or under 5 if that zero is sharp. The strongest peak of energy loss can lie far higher. Over 8 eV ε₁ often grazes zero, so the plasmon can be many eV wide, and another zero could have counted. Its energy hasn't been tested against measurement."], "values": {"unscreened_plasma_energy_of_free_electrons_eV": 2.69, "least_unscreened_plasma_energy_over_polarisations_eV": 2.14, "polarisation_of_plasmon_and_onset": "across c", "lowest_plasmon_eV": 16.01, "interband_onset_eV": null, "reflectance_percent": {"450 nm": 44, "550 nm": 46, "633 nm": 45, "650 nm": 45}, "permittivity_at_633_nm": {"ε1": 6.8, "ε2": 16}, "interband_ε2": {"0.5 eV": 46, "0.75 eV": 25, "1 eV": 19, "1.25 eV": 15, "1.5 eV": 17, "2 eV": 16, "3 eV": 12, "5 eV": 9.7}, "colour_CIELAB": {"L*": 74, "a*": -2, "b*": 2, "C*": 3}, "sunlight_absorbed_by_an_opaque_piece_percent": 51, "daylight_through_a_10_nm_film_percent": 27, "width_of_hyperbolic_range_eV": 0.0, "absorption_of_a_small_sphere_in_water_um2_per_um3": {"400 to 700 nm": 14, "700 to 1350 nm": 6.4}, "mean_interband_ε2_from_800_to_2500_nm": 22}, "structure": {"cell": {"a": 4.28, "c": 9.92}, "sites": [["La", "2g", 0, 0.5, 0.2652], ["Mg", "1a", 0, 0, 0], ["Ni", "1b", 0.5, 0.5, 0], ["Ni", "2g", 0, 0.5, 0.6059], ["As", "1c", 0.5, 0.5, 0.5], ["As", "1d", 0, 0, 0.5], ["As", "2g", 0, 0.5, 0.8529]], "relaxed_in": "r²SCAN", "starting_structure": "a calculated one from the Alexandria database"}, "ground_state": {"method": "r²SCAN", "program": "dft", "energy_above_hull_meV_per_atom": 73, "magnetic_order": "none"}, "notes_on_the_results": {"notes": ["The free electrons' plasma energy is 2.69 eV (2.9 across c and 2.1 along c). The plasmon is given for light polarised across c, where the crystal conducts best. That polarisation's ε₁ first rises through zero at 1.24 eV, but with an ε₂ of 16 that is too damped to count as a plasmon. The lowest zero that is sharp, or has little loss, is the plasmon at 16.01 eV.", "For light polarised across c, the ε₂ of the transitions between bands is already over 1 at 0.3 eV, the lowest energy that is looked at, so no onset is given. A clear window, in which it stays under 1 just above the plasmon, is looked for only where the plasmon lies under 5 eV.", "At 633 nm, depending on the polarisation, it reflects 43% across c and 48% along c, a contrast of 5 points.", "The absorption of a small sphere of it in water has no strong, clear peak between 0.5 and 5 eV, but rises to 45 μm² per μm³ by 5 eV. The sphere's plasmon needs ε₁ near −3.5 and a small ε₂.", "From 0.64 eV to 1.23 eV, ε₁ is negative for one polarisation and positive for another, and that is the widest of several such stretches. But to count as hyperbolic it has to be larger in size than ε₂ in both, and no such range is 0.05 eV wide. Within that stretch it comes nearest at 0.86 eV, where ε is −7.0 + 26i across c and 5.0 + 19i along c."]}, "run_times": {"this_property": ["r²SCAN single point with independent-particle optics (10 atoms, 294 k-points, 147-point k-mesh for the optics, 167 bands, k·p interpolation between the k-points): 2.0 min on 4 vCPUs (AMD EPYC)."]}}